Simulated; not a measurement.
{"formula": "Pa2Ir6B", "space_group": "Fm-3m", "property": "Mössbauer parameters", "of": {"nucleus": "193Ir"}, "method": {"name": "r²SCAN", "program": "dft", "known_error": "These runs use's own PAW data, which differ from the ground state's."}, "notes": ["Spin–orbit coupling is left out, which can move the gradients at and beside Pa and Ir. In our tests it moved some heavy elements' by next to nothing, and Bi's in Bi₂Se₃ by over half.", "The remaining notes are on the crystal's structure and ground state.", "Few compounds of Pa have been made, so a missing competing phase is likelier than usual.", "DFT can miss strong correlation in the 5f bands of protactinium, so the real states at the Fermi level may be quite different."], "structure": {"cell": {"a": 8.285}, "sites": [["Pa", "8c", 0.25, 0.25, 0.25], ["Ir", "24e", 0.2567, 0, 0], ["B", "4a", 0, 0, 0]], "relaxed_in": "r²SCAN", "starting_structure": "a calculated one, made by putting other elements into a structure from the Materials Project or the Crystallography Open Database and relaxing it with the learned potential PET-OMat"}, "values": {"sites": {"Ir": {"isomer_shift_mm_per_s": 0.23, "quadrupole_splitting_mm_per_s": -1.83, "Vzz_1e21_V_per_m2": -11.9, "asymmetry": 0, "Vzz_axis": "along ⟨100⟩ (towards a neighbouring B)"}}}, "ground_state": {"method": "r²SCAN", "program": "dft", "energy_above_hull_meV_per_atom": 0, "magnetic_order": "none"}, "notes_on_the_results": {"notes": ["The parameters are for atoms at rest. Velocities are for the γ ray of 73 keV. The splitting has the sign of eQVzz, for the ground level's tabulated quadrupole moment Q of +751 mb (Stone, IAEA, INDC(NDS)-0833, 2021).", "By Löwdin's projections in the DFT code, Ir's d orbitals hold 7.88 electrons, and dxy + dx²−y² − (dxz + dyz)/2 − dz² is +0.14, with z along the axis of Vzz. These counts move charge from anions to cations, so they compare only between sites with like neighbours, and to about 0.03 electron. A positive imbalance makes Vzz more positive, but uneven p orbitals, which aren't counted, often outweigh it.", "The isomer shift is against Ir metal, from the density at the nucleus by a straight line that is fitted to the measured shifts of 7 sites. So few sites make the known error itself unsure, and five of them are complex ions, which we calculated in salts of our own choice."]}, "run_times": {"this_property": ["r²SCAN single point with electric field gradients (9 atoms, 14×14×14 k-mesh): 49 s on 4 vCPUs (Intel Xeon).", "r²SCAN single point with electric field gradients on a coarser k-mesh as a check (9 atoms, 11×11×11 k-mesh): 13 s on 4 vCPUs (Intel Xeon).", "r²SCAN single point (9 atoms, 9×9×9 k-mesh): 28 s on 4 vCPUs (Intel Xeon).", "Together these used 6.0 vCPU-minutes."]}}